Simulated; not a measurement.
{"formula": "V5Ir4Pd", "space_group": "P4/mmm", "property": "magnetic ground state among collinear orders", "method": {"name": "r²SCAN", "program": "dft", "known_error": "On metals of V to Ni other than oxides and halides in our tests, it told rightly whether a magnet has a net moment or is an antiferromagnet in 82 of 96, made strong magnets' net moments 14% too large on average, and gave moments to 13 of 22 that have no magnetic order. Its competing phases and elements may have used any of our builds. Put on one zero, their energies agreed within 0.13 meV per atom in nine of ten, but about one magnetic run in fifty ended in another state."}, "notes": ["The moments are spins alone, and a site's is that within a sphere whose radius is about 0.4 of its atom's shortest bond.", "A label such as V2 counts that element's sites, in the structure's order.", "The values with spin–orbit coupling rest on a further run, with no atom moved and the spins started along c. All the others leave it out.", "Plain r²SCAN's moments in the antiferromagnetic metals that we tested were about right where the measured ones are large, but 1 to 2 μB too high where those are about 2 μB or less. Plain r²SCAN also gives moments, small or large, to many metals that have no magnetic order."], "caution": "Some of these results are doubtful; see the notes after them.", "structure": {"cell": {"a": 2.733, "c": 18.434}, "sites": [["V", "1a", 0, 0, 0], ["V", "2g", 0, 0, 0.1981], ["V", "2g", 0, 0, 0.3947], ["Ir", "2h", 0.5, 0.5, 0.0986], ["Ir", "2h", 0.5, 0.5, 0.2967], ["Pd", "1d", 0.5, 0.5, 0.5]], "relaxed_in": "r²SCAN", "starting_structure": "a calculated one from the Alexandria database"}, "values": {"magnetic_order": "antiferromagnetic", "kind_of_order_is_decided_in_this_method": true, "net_moment_μB_per_formula_unit": 0.0, "site_moments_μB": {"V2": [0.09, -0.09], "V3": [0.78, -0.78]}, "with_spin_orbit": {"sizes_of_spin_moments_μB": {"V": {"from": 0.0, "to": 0.81}}}, "without_it_on_the_same_k_points": {"sizes_of_spin_moments_μB": {"V": {"from": 0.0, "to": 0.81}}}, "list_of_orders": [{"order": "the ground state's order (spins opposed in all of the V3–V3 pairs at 2.73 Å, none at 3.88 Å and all at 14.58 Å)", "energy_meV_per_magnetic_atom": -17.8}, {"order": "spins opposed in all of the V3–V3 pairs at 2.73 Å, all at 3.88 Å and none at 14.58 Å", "energy_meV_per_magnetic_atom": -17.8}, {"order": "spins opposed in all of the V3–V3 pairs at 2.73 Å, none at 3.88 Å and none at 14.58 Å", "energy_meV_per_magnetic_atom": -14.1}, {"order": "spins opposed in half of the V3–V3 pairs at 2.73 Å, none at 3.88 Å and none at 14.58 Å (1.0 μB on V)", "energy_meV_per_magnetic_atom": -6.2}, {"order": "no moments", "energy_meV_per_magnetic_atom": 0}]}, "ground_state": {"method": "r²SCAN", "program": "dft", "energy_above_hull_meV_per_atom": 66}, "notes_on_the_results": {"notes": ["By their coarse meshes of k-points, the list's energies can be several meV off.", "Spins are opposed in all of the V3–V3 pairs at 2.73 Å and in none at 3.87 Å. The spins form alternating (111) layers, 1.9 Å apart.", "This is the lowest state found from 12 collinear starts. The list's distances and energies, per magnetic atom, are from rougher runs with fewer k-points, on the structure relaxed from parallel spins. With the two compared states relaxed and with the full k-points, this state lies 19.3 meV per magnetic atom below the state without moments. The list leaves out further states, from −6.1 up. The atoms that count as magnetic here are 2/5 of the V."]}}